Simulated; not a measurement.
{"formula": "CsSr2GaO4", "space_group": "Cmcm", "property": "band gap", "method": {"name": "HSE06, without phonons or spin–orbit coupling, but for the values that name the coupling", "program": "dft", "known_error": "In our tests on 31 oxides and halides of Zn, Cd, Ga, In, Ge, Sn or Sb, HSE06's gap was nearly always narrower than the measured one, by 0.55 eV on average."}, "notes": ["Coordinates of k are in the reciprocal axes of the conventional cell."], "structure": {"cell": {"a": 3.529, "b": 13.124, "c": 12.342}, "sites": [["Cs", "4c", 0, 0.0838, 0.25], ["Sr", "8f", 0, 0.3705, 0.0355], ["Ga", "4c", 0, 0.813, 0.25], ["O", "4a", 0, 0, 0], ["O", "4c", 0, 0.3844, 0.25], ["O", "8f", 0, 0.25, 0.619]], "relaxed_in": "r²SCAN", "starting_structure": "a calculated one from the Alexandria database"}, "values": {"band_gap_eV": 3.95, "gap_type": "indirect", "valence_top_at": "zone-boundary point k = (0.5, 0.5, 0)", "conduction_bottom_at": "Γ", "least_direct_gap_eV": 4.08, "least_direct_gap_at": "Γ", "band_gap_with_spin_orbit_eV": 3.95}, "ground_state": {"method": "r²SCAN", "program": "dft", "energy_above_hull_meV_per_atom": 43, "band_gap_eV": 3.01, "magnetic_order": "none"}, "notes_on_the_results": {"notes": ["Spin–orbit coupling doesn't change the gap in r²SCAN on this structure, and so is taken not to change HSE06's."]}, "run_times": {"this_property": ["HSE06 single point with band energies (16 atoms, 20 k-points, bands at 3 k-points): 17 s on 16 vCPUs (Intel Xeon).", "r²SCAN+SOC single point with band energies (16 atoms, 48 k-points, with a search for the band edges over many further k-points): 9 s on 16 vCPUs (AMD EPYC).", "Together these used 6.9 vCPU-minutes.", "Of these, the runs added for a study of the band edges with spin–orbit coupling (methods run: r²SCAN+SOC) used 2.4 vCPU-minutes.", "A calculation may also rest on runs that weren't added for it."]}}